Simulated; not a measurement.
{"material": "amorphous SiO₂/largely crystalline HfO₂ with an oxide layer of 75% Zr and 25% Ca", "family": "dipole layers between amorphous silica and largely crystalline hafnia", "design": {"dopant": "Zr", "codopant": "Ca", "share": 25}, "added_cations_1e14_per_cm2": {"Ca": 1.81, "Zr": 5.44}, "method": "Learned potentials made this structure. NEP89 quenched the two films, and PET-MAD relaxed them, and then, with every mass set to 25 u, melted the middle of the stack at 5000 K, held it at 3200 K for 4.5 ps, cooled it to 1400 K in 9 ps and then to 100 K, and relaxed it. r²SCAN at 500 eV (PAW, Γ point, dipole correction) then relaxed it for up to 12 steps, towards 0.12 eV/Å. Atoms tagged 0 stayed where the potentials put them, and those tagged 2 moved as one body. The undoped stacks' and crystalline oxides' values were calculated beforehand in the DFT code, with the same PAW files. A threshold shift is the vacuum step of a blank, which is the same stack with a layer of HfO₂, less this stack's.", "check_against_measurements": "This method missed its check: for six elements, differences between mean shifts were 0.32 V off, where 0.25 was allowed and predicting no change gives 0.44. That supports a large change's direction, and not its size. The other quantities are unchecked. No measured shift was compared for Ca. No measured shift was compared for Zr.", "limits": "There is no silicon channel, gate metal or fixed charge, and the layer was put at the interface by hand. The potentials have no explicit long-range electrostatics. PET-MAD's energies favour large dipoles more than r²SCAN's do, so it probably exaggerates differences between layers. The slab's free faces can set its gap. The melt's height is fixed by an assumed volume for each oxide, which the added thickness mostly repeats.", "note": "This is one small glass. Its step scatters from glass to glass by 0.6 to 1.2 V, depending on the layer, so only the mean of many is a prediction. A state's shares are as the DFT code divides it among the atoms, and another division would give other shares.", "zero_of_the_shifts": "The blank only adds HfO₂ to HfO₂, which should shift nothing, yet its vacuum step lies 0.26 ± 0.05 V from that of the stack with no layer, for an unknown cause. So the zero of these shifts is unsure by about that much, and those from the blank were mostly more negative than the measured ones.", "threshold_shift_of_all_cells_V": {"mean": -0.308, "standard_error": 0.065, "cells": 126, "mean_from_the_stack_with_no_layer": -0.053}, "r2SCAN": {"vacuum_step_hafnia_less_silica_eV": -1.4, "slab_gap_eV": 3.845, "highest_filled_state_shares": {"O": 0.94, "Si": 0.04, "Hf": 0.0, "Zr": 0.0, "Ca": 0.02}, "lowest_empty_state_shares": {"O": 0.4, "Si": 0.0, "Hf": 0.59, "Zr": 0.01, "Ca": 0.0}, "threshold_shift_V": -0.422, "largest_force_left_eV_per_angstrom": 0.11, "dopants": {"Ca": {"effective_coordination_number": 4.57, "oxygen_bond_angstrom": 2.361, "share_of_its_oxygens_on_Si": 0.8, "share_of_its_oxygens_on_Hf": 0.2}, "Zr": {"effective_coordination_number": 5.02, "oxygen_bond_angstrom": 2.068, "share_of_its_oxygens_on_Si": 0.32, "share_of_its_oxygens_on_Hf": 0.61}}, "Si_O_Si_bridges": 42, "oxygens_on_one_Si": 12, "O_O_bonds": 0}, "structure_from_the_learned_potentials": {"cell_angstrom": [10.5, 10.5, 29.0], "elements": "O O Si O O O O O O Si Si Si Si O O Si O Si O O O Si Si O O Si O O Si O O O O Si O Si Si O O Si O O O O O O O O Si O O O Si O O O O Si Si Si Si O Si Si O O O O O Si O O Hf O O Hf O Hf Hf O O O Hf Hf O O Hf O Hf O Hf O O O Hf O Hf O O O O O Hf O O O O O O O O O O O O O O O O Hf O O Hf Hf O O O Hf O O Hf Hf O O O Hf O O Hf Hf O Hf Hf Hf Zr Zr Zr O Ca O Zr Zr Ca O O O O O O O Zr O O O O O", "tags": "1100100101001000111011101110101010011110011010010110010101100001001110102121212121212111222222121111122122221112111121111112112222112222122121221111111111111111111111", "positions_angstrom": [[0.907, 2.26, 13.382], [4.268, 8.447, 9.865], [0.344, 5.976, 6.182], [9.718, 9.804, 5.37], [5.335, 5.018, 10.505], [4.152, 6.838, 7.869], [7.251, 0.693, 5.255], [1.787, 6.649, 13.482], [0.529, 8.757, 7.489], [7.041, 10.446, 11.365], [0.458, 9.596, 8.861], [3.5, 6.407, 6.442], [5.297, 5.193, 16.398], [6.832, 5.11, 6.732], [0.654, 3.058, 7.914], [5.507, 4.121, 6.6], [6.91, 10.338, 9.751], [9.809, 9.478, 11.464], [2.742, 4.463, 12.776], [6.113, 8.684, 7.874], [1.184, 2.386, 10.543], [6.153, 4.251, 9.339], [2.879, 5.977, 12.375], [4.323, 5.068, 5.985], [8.227, 9.419, 11.938], [2.837, 8.259, 10.66], [0.052, 8.24, 12.164], [5.189, 3.599, 8.108], [0.324, 2.095, 9.213], [5.562, 2.706, 5.728], [0.126, 8.049, 14.817], [8.28, 10.356, 7.458], [7.64, 1.417, 11.762], [6.818, 10.139, 8.141], [4.544, 0.043, 5.338], [1.249, 1.54, 11.955], [5.612, 5.172, 12.105], [5.751, 10.007, 12.204], [9.698, 9.313, 9.844], [5.759, 1.071, 5.892], [3.595, 9.379, 7.489], [9.682, 6.036, 13.158], [6.842, 2.954, 9.973], [9.48, 6.137, 7.112], [5.738, 3.77, 12.842], [8.721, 3.647, 7.462], [3.735, 7.748, 5.48], [1.714, 9.025, 9.763], [0.486, 8.895, 5.855], [9.294, 2.2, 9.765], [0.085, 0.352, 11.82], [1.92, 6.02, 6.66], [4.563, 8.34, 8.293], [8.667, 3.892, 11.763], [1.916, 9.595, 5.41], [7.459, 5.289, 9.039], [0.292, 7.362, 5.286], [0.266, 7.253, 13.422], [8.164, 2.647, 10.833], [8.717, 0.44, 5.986], [3.476, 9.358, 5.86], [0.119, 4.393, 5.703], [10.071, 3.192, 6.697], [8.424, 5.038, 12.904], [9.642, 1.796, 5.985], [0.574, 0.648, 8.485], [2.529, 6.654, 10.922], [2.735, 1.002, 12.032], [8.048, 4.357, 14.314], [8.234, 5.179, 7.599], [7.096, 5.941, 12.418], [5.866, 0.78, 7.488], [6.609, 5.799, 22.219], [6.647, 2.945, 19.923], [4.86, 6.912, 21.928], [10.098, 6.538, 18.092], [6.608, 4.426, 23.691], [4.835, 4.036, 19.68], [1.362, 3.135, 23.319], [6.268, 0.838, 16.331], [3.111, 4.426, 23.69], [6.561, 0.287, 20.014], [8.36, 8.386, 23.315], [3.144, 1.558, 18.08], [1.363, 9.641, 21.732], [2.197, 10.41, 14.825], [8.413, 3.921, 19.627], [3.067, 8.208, 19.488], [3.109, 5.799, 22.216], [3.11, 9.676, 23.691], [10.11, 0.552, 22.215], [10.11, 4.429, 23.691], [3.11, 1.985, 23.745], [6.61, 7.235, 23.744], [1.434, 9.59, 19.502], [1.362, 4.39, 21.735], [8.2, 0.153, 15.874], [10.095, 10.297, 20.044], [4.749, 1.34, 14.169], [2.903, 8.13, 16.614], [9.935, 5.797, 16.286], [8.358, 4.39, 21.736], [8.36, 3.135, 23.318], [8.522, 7.841, 18.438], [10.11, 1.987, 23.743], [3.109, 7.235, 23.741], [4.86, 1.664, 21.928], [10.11, 7.238, 23.742], [8.03, 1.641, 14.63], [10.241, 3.125, 19.554], [0.636, 8.272, 18.092], [8.358, 9.64, 21.731], [8.331, 5.285, 18.152], [8.05, 2.824, 17.741], [6.544, 8.25, 19.936], [2.453, 2.398, 16.392], [8.36, 6.915, 21.927], [3.225, 5.486, 20.07], [6.568, 5.498, 20.091], [6.58, 1.549, 18.306], [3.101, 0.288, 20.063], [4.887, 2.634, 18.155], [0.976, 1.621, 15.257], [6.61, 0.55, 22.218], [10.16, 5.699, 20.034], [2.848, 2.989, 19.489], [10.109, 9.678, 23.684], [1.361, 8.386, 23.315], [4.86, 9.637, 21.734], [1.362, 1.667, 21.928], [8.235, 9.49, 19.612], [1.335, 4.306, 19.68], [4.861, 4.388, 21.733], [6.611, 1.985, 23.744], [6.611, 9.676, 23.69], [4.86, 8.383, 23.317], [1.516, 5.574, 18.055], [8.36, 1.666, 21.927], [3.11, 0.55, 22.219], [4.791, 9.31, 19.633], [1.36, 6.915, 21.926], [6.77, 6.744, 18.485], [10.109, 5.801, 22.219], [4.861, 3.134, 23.317], [5.319, 9.402, 16.25], [3.8, 10.341, 13.218], [6.231, 2.528, 14.355], [4.647, 0.044, 18.009], [6.354, 8.066, 13.363], [10.393, 3.2, 15.848], [8.752, 4.189, 16.208], [3.237, 6.729, 17.963], [2.026, 4.61, 14.893], [4.999, 5.335, 18.1], [1.723, 0.105, 17.787], [6.528, 6.244, 16.384], [10.233, 0.15, 15.891], [8.074, 0.049, 17.936], [3.786, 5.608, 16.016], [7.165, 9.024, 15.417], [1.266, 9.124, 16.089], [3.057, 8.827, 12.124], [5.192, 8.011, 17.878], [4.548, 6.31, 12.644], [5.855, 3.779, 15.896], [4.618, 8.91, 14.55]]}, "structure_after_r2SCAN": {"cell_angstrom": [10.5, 10.5, 29.0], "elements": "O O Si O O O O O O Si Si Si Si O O Si O Si O O O Si Si O O Si O O Si O O O O Si O Si Si O O Si O O O O O O O O Si O O O Si O O O O Si Si Si Si O Si Si O O O O O Si O O Hf O O Hf O Hf Hf O O O Hf Hf O O Hf O Hf O Hf O O O Hf O Hf O O O O O Hf O O O O O O O O O O O O O O O O Hf O O Hf Hf O O O Hf O O Hf Hf O O O Hf O O Hf Hf O Hf Hf Hf Zr Zr Zr O Ca O Zr Zr Ca O O O O O O O Zr O O O O O", "tags": "1100100101001000111011101110101010011110011010010110010101100001001110102121212121212111222222121111122122221112111121111112112222112222122121221111111111111111111111", "positions_angstrom": [[1.081, 2.192, 13.378], [4.289, 8.481, 9.861], [0.344, 5.976, 6.182], [9.718, 9.804, 5.37], [5.29, 5.009, 10.411], [4.152, 6.838, 7.869], [7.251, 0.693, 5.255], [1.72, 6.463, 13.269], [0.529, 8.757, 7.489], [7.022, 10.464, 11.35], [0.458, 9.596, 8.861], [3.5, 6.407, 6.442], [5.297, 4.799, 16.124], [6.832, 5.11, 6.732], [0.654, 3.058, 7.914], [5.507, 4.121, 6.6], [6.918, 10.365, 9.745], [9.806, 9.47, 11.446], [2.749, 4.368, 12.348], [6.113, 8.684, 7.874], [1.147, 2.373, 10.547], [6.156, 4.24, 9.299], [2.841, 5.919, 12.137], [4.323, 5.068, 5.985], [8.222, 9.459, 11.913], [2.841, 8.264, 10.611], [0.028, 8.211, 12.12], [5.189, 3.599, 8.108], [0.317, 2.083, 9.199], [5.562, 2.706, 5.728], [0.026, 7.738, 14.725], [8.28, 10.356, 7.458], [7.555, 1.47, 11.786], [6.818, 10.139, 8.141], [4.544, 0.043, 5.338], [1.292, 1.477, 11.912], [5.529, 5.117, 12.006], [5.743, 10.022, 12.187], [9.695, 9.305, 9.83], [5.759, 1.071, 5.892], [3.595, 9.379, 7.489], [9.625, 5.935, 12.924], [6.819, 2.911, 9.894], [9.48, 6.137, 7.112], [5.637, 3.705, 12.714], [8.721, 3.647, 7.462], [3.735, 7.748, 5.48], [1.721, 9.076, 9.766], [0.486, 8.895, 5.855], [9.263, 2.064, 9.708], [0.056, 0.346, 11.846], [1.92, 6.02, 6.66], [4.563, 8.34, 8.293], [8.696, 3.889, 11.53], [1.916, 9.595, 5.41], [7.466, 5.277, 9.04], [0.292, 7.362, 5.286], [0.21, 7.093, 13.274], [8.145, 2.604, 10.728], [8.717, 0.44, 5.986], [3.476, 9.358, 5.86], [0.119, 4.393, 5.703], [10.071, 3.192, 6.697], [8.378, 4.946, 12.724], [9.642, 1.796, 5.985], [0.574, 0.648, 8.485], [2.504, 6.658, 10.721], [2.728, 0.815, 11.905], [8.048, 4.102, 14.034], [8.234, 5.179, 7.599], [7.029, 5.845, 12.308], [5.866, 0.78, 7.488], [6.555, 5.16, 21.977], [6.615, 2.38, 19.684], [4.806, 6.274, 21.686], [10.029, 5.957, 17.778], [6.553, 3.787, 23.449], [4.805, 3.502, 19.424], [1.307, 2.496, 23.077], [6.236, 0.349, 16.096], [3.056, 3.787, 23.448], [6.524, -0.301, 19.813], [8.306, 7.747, 23.073], [3.159, 0.99, 17.958], [1.308, 9.002, 21.49], [2.175, 10.081, 14.686], [8.411, 3.324, 19.357], [2.972, 7.621, 19.248], [3.054, 5.16, 21.974], [3.055, 9.037, 23.449], [10.056, -0.086, 21.973], [10.056, 3.79, 23.45], [3.056, 1.346, 23.504], [6.556, 6.596, 23.502], [1.363, 8.986, 19.282], [1.307, 3.751, 21.493], [8.228, -0.126, 15.699], [10.027, 9.72, 19.812], [4.64, 1.344, 14.038], [2.769, 7.506, 16.333], [9.772, 5.306, 15.991], [8.304, 3.752, 21.494], [8.306, 2.496, 23.076], [8.477, 7.235, 18.262], [10.056, 1.348, 23.501], [3.055, 6.596, 23.499], [4.806, 1.025, 21.686], [10.056, 6.599, 23.501], [8.078, 1.567, 14.676], [10.225, 2.507, 19.305], [0.554, 7.728, 17.862], [8.304, 9.001, 21.489], [8.218, 4.681, 17.861], [8.061, 2.157, 17.534], [6.494, 7.667, 19.73], [2.42, 1.913, 16.381], [8.305, 6.276, 21.685], [3.18, 4.902, 19.814], [6.49, 4.917, 19.854], [6.518, 0.984, 18.122], [3.063, -0.323, 19.839], [4.859, 2.113, 17.911], [0.981, 1.293, 15.2], [6.555, -0.089, 21.976], [10.07, 5.054, 19.765], [2.837, 2.405, 19.348], [10.055, 9.04, 23.442], [1.307, 7.746, 23.073], [4.805, 8.998, 21.492], [1.307, 1.028, 21.686], [8.178, 8.896, 19.386], [1.287, 3.716, 19.415], [4.807, 3.749, 21.491], [6.556, 1.346, 23.502], [6.556, 9.037, 23.448], [4.806, 7.744, 23.075], [1.443, 5.013, 17.806], [8.305, 1.027, 21.685], [3.055, -0.089, 21.977], [4.717, 8.715, 19.41], [1.305, 6.276, 21.684], [6.705, 6.197, 18.288], [10.055, 5.162, 21.977], [4.807, 2.495, 23.075], [5.562, 8.868, 16.122], [3.738, 10.226, 13.236], [6.273, 2.318, 14.006], [4.696, -0.5, 17.818], [6.347, 7.98, 13.097], [10.38, 2.786, 15.825], [8.626, 3.604, 15.939], [3.16, 6.175, 17.706], [2.007, 4.238, 14.41], [4.968, 4.811, 17.814], [1.724, -0.463, 17.611], [6.379, 6.013, 16.132], [10.237, -0.192, 15.76], [7.924, -0.61, 17.682], [3.772, 5.058, 15.698], [7.335, 8.722, 15.073], [1.264, 8.719, 15.941], [3.075, 8.688, 12.121], [5.074, 7.463, 17.738], [4.48, 6.263, 12.529], [6.081, 3.453, 15.694], [4.681, 8.736, 14.469]]}, "run_times": ["melt and quench of 2 cells with the learned potential PET-MAD, 64 runs (166 atoms): 1,982 to 6,646 s each on 4 vCPUs (AMD EPYC, Intel Xeon).", "r²SCAN relaxation, 126 runs (166 atoms): 110 to 870 s each on 16 vCPUs (AMD EPYC, Intel Xeon).", "HSE06 single point, 4 runs (166 atoms): 451 to 991 s each on 16 vCPUs (AMD EPYC, Intel Xeon)."]}